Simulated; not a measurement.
{"formula": "AsP3", "space_group": "Cm", "property": "orbital make-up of the electronic states", "method": {"name": "r²SCAN+rVV10, with Löwdin's projections of the states", "program": "our DFT code", "known_error": "In our tests on 61 crystals, our DFT code and VASP agreed within 0.05 eV on a centre and 1 point on a share nine times in ten, but another choice of orbitals often changes a share by 10 to 60% of itself, and typically moves a centre by 0.1 eV, or by 0.3 for an early metal's d and 0.7 for a metal's p."}, "notes": ["Our DFT code projects the states on free atoms' orbitals, made orthogonal by Löwdin's method, and our own script averages over energy, so counts and shares are approximate.", "A shell's centre is the mean energy of the middle 80% of its filled states, over all its element's atoms, and its marks are the means around their 10% and 90% points. Its count includes its share of the bonds, so a formally empty shell has one too.", "Energies are from the valence-band top, and states are counted down to −17 eV. A shell may have gaps between its marks, so its centre is a mean and needn't be a level. Weight in a distant band can pull a mark far out, and the centre too.", "The shares of the highest filled and the lowest empty state are means over any states that are degenerate with them. Those within 0.3 eV can differ, since a flatter band nearby can outweigh that state.", "The rest of the states lies in shells that aren't named, such as most elements' outer s, or in no orbital, as between the atoms."], "caution": "The crystal's structure or ground state is in some doubt; see the notes after the results.", "structure": {"cell": {"a": 10.968, "b": 3.35, "c": 5.804, "beta": 121.92}, "sites": [["As", "2a", 0, 0, 0], ["P", "2a", 0.1423, 0, 0.8021], ["P", "2a", 0.5143, 0, 0.5098], ["P", "2a", 0.6437, 0, 0.3128]], "relaxed_in": "r²SCAN+rVV10", "starting_structure": "a calculated one from the Alexandria database"}, "values": {"filled_shells": {"As 4s": {"electrons_per_atom": 1.8, "centre_eV": -11.1, "lower_mark_eV": -15.2, "upper_mark_eV": -4.1}, "As 4p": {"electrons_per_atom": 3.1, "centre_eV": -4.54, "lower_mark_eV": -10.8, "upper_mark_eV": -2.0}, "P 3p": {"electrons_per_atom": 3.3, "centre_eV": -4.59, "lower_mark_eV": -11.0, "upper_mark_eV": -1.8}}, "shares_within_0.3_eV_of_the_valence_band_top_percent": {"P 3p": 65, "As 4p": 14, "As 4s": 4, "the rest": 16}, "shares_within_0.3_eV_of_the_conduction_band_bottom_percent": {"P 3p": 54, "As 4p": 25, "As 4s": 3, "the rest": 19}, "shares_of_the_highest_filled_state_percent": {"P 3p": 68, "As 4p": 13, "As 4s": 5, "the rest": 15}, "shares_of_the_lowest_empty_state_percent": {"P 3p": 53, "As 4p": 20, "As 4s": 3, "the rest": 24}}, "ground_state": {"method": "r²SCAN+rVV10", "program": "our DFT code", "energy_above_hull_meV_per_atom": 61, "magnetic_order": "none"}, "notes_on_the_results": {"notes": ["The remaining notes are on the crystal's structure and ground state.", "In r²SCAN+rVV10, a gap as narrow as this crystal's is often half the real one, or less."]}, "run_times": {"this_property": ["Our DFT code, r²SCAN+rVV10 single point with density of states (4 atoms, 9×9×9 k-mesh, 18×18×18 k-mesh for the density of states): 31 s on 16 vCPUs (AMD EPYC)."]}}